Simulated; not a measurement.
{"formula": "C9H5N3", "space_group": "P2_1/c", "property": "band gap", "method": {"name": "HSE06, without phonons or spin–orbit coupling, but for the values that name the coupling", "program": "dft", "known_error": ""}, "notes": ["HSE06's band edges were sought on its k-mesh, at points where the ground state's bands lie at or near their edges, and where its own levels pointed to a narrower gap. So a place that symmetry doesn't fix is usually taken from those bands, and is only rough.", "Coordinates of k are in the reciprocal axes of the conventional cell."], "values": {"band_gap_eV": 3.13, "gap_type": "indirect, but nearly direct", "valence_top_at": "Γ", "conduction_bottom_at": "near k = (0, 0, 0.33)", "least_direct_gap_eV": 3.14, "least_direct_gap_at": "Γ", "band_gap_with_spin_orbit_eV": 3.13}, "structure": {"cell": {"a": 3.74, "b": 18.731, "c": 10.029, "beta": 92.03}, "sites": [["C", "4e", 0.0531, 0.1709, 0.4206], ["C", "4e", 0.1231, 0.1057, 0.4776], ["C", "4e", 0.1654, 0.2346, 0.4849], ["C", "4e", 0.3147, 0.1023, 0.6015], ["C", "4e", 0.3136, 0.6026, 0.6631], ["C", "4e", 0.3532, 0.233, 0.6048], ["C", "4e", 0.3509, 0.028, 0.1642], ["C", "4e", 0.4341, 0.167, 0.6653], ["C", "4e", 0.4354, 0.5389, 0.7265], ["H", "4e", 0.0303, 0.0564, 0.4315], ["H", "4e", 0.0947, 0.6743, 0.1741], ["H", "4e", 0.0989, 0.215, 0.9379], ["H", "4e", 0.1634, 0.6002, 0.5685], ["H", "4e", 0.4412, 0.2183, 0.1543], ["N", "4e", 0.2703, 0.0805, 0.1102], ["N", "4e", 0.3769, 0.6653, 0.7168], ["N", "4e", 0.3819, 0.0381, 0.6582]], "relaxed_in": "r²SCAN+rVV10", "starting_structure": "a measured one from the Crystallography Open Database"}, "ground_state": {"method": "r²SCAN+rVV10", "program": "dft", "energy_above_hull_meV_per_atom": 285, "band_gap_eV": 2.45, "magnetic_order": "none"}, "notes_on_the_results": {"notes": ["At their nearest, the two edges' k-points lie 0.21 Å⁻¹ apart.", "Spin–orbit coupling doesn't change the gap in r²SCAN on this structure, and so is taken not to change HSE06's."]}, "run_times": {"this_property": ["HSE06 single point with band energies (68 atoms, 12 k-points, bands at 7 k-points): 52 s on 32 vCPUs (Intel Xeon).", "r²SCAN single point, 2 runs (68 atoms): 14 s (16 k-points) and 38 s (54 k-points) on 16 vCPUs (Intel Xeon).", "r²SCAN single point with band energies, 2 runs (68 atoms, 16 k-points): 17 s (bands at 35 k-points) and 19 s (bands at 12 k-points) on 16 vCPUs.", "r²SCAN+SOC single point with band energies (68 atoms, 16 k-points, with a search for the band edges over many further k-points): 24 s on 16 vCPUs (AMD EPYC).", "Together these used 58 vCPU-minutes.", "Of these, the runs added for a study of the band edges with spin–orbit coupling (methods run: r²SCAN, r²SCAN+SOC) used 30 vCPU-minutes.", "A calculation may also rest on runs that weren't added for it."]}}